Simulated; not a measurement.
{"formula": "Ba7Ca2Mn5O20", "space_group": "R-3m", "property": "effective masses", "method": {"name": "r²SCAN+U without spin–orbit coupling or phonons, as the bare bands' conductivity masses, averaged over each edge's carriers at 300 K", "program": "The DFT code and BoltzTraP2 26.3.1"}, "notes": ["A carrier's mass is the harmonic mean over directions.", "The distance to the next band is the least at one k-point, among the states within 0.1 eV of the edge.", "The masses are averaged over magnetic domains.", "The moments are held in their order, which a real crystal may have lost at 300 K. Another order, even of nearly the same energy, can halve or double a heavy mass.", "Values are capped at 50 mₑ. A heavier mass is only rough, and the interpolation's noise can make it far too light.", "These masses can depend strongly on the U, and with the same U two codes differed by a quarter in one of our tests. Real carriers in such a crystal may hop as small polarons, which are left out.", "The remaining notes are on the crystal's structure and ground state.", "In our tests on oxides, the gap in r²SCAN with a U missed measured ones by 0.5 eV on average, and was about as often too wide as too narrow.", "r²SCAN+U can choose the wrong magnetic order, or give one to a crystal that really has none."], "caution": "Some of these results are doubtful; see the notes after them.", "values": {"electron_mass_mₑ": 4.2, "electron_masses_by_direction_mₑ": {"in the ab plane": 2.8, "along c": "over 50"}, "electron_density_of_states_mass_mₑ": 5.7, "effective_density_of_conduction_states_at_300_K_per_cm3": 3.4e+20, "distance_to_the_next_conduction_band_of_its_spin_eV": 0.03, "hole_mass_mₑ": 2.9, "hole_masses_by_direction_mₑ": {"in the ab plane": 1.9, "along c": "over 50"}, "hole_density_of_states_mass_mₑ": 2.8, "effective_density_of_valence_states_at_300_K_per_cm3": 1.2e+20, "distance_to_the_next_valence_band_of_its_spin_eV": 0.13}, "structure": {"cell": {"a": 5.821, "c": 51.426}, "sites": [["Ba", "3a", 0, 0, 0], ["Ba", "6c", 0, 0, 0.1457], ["Ba", "6c", 0, 0, 0.2269], ["Ba", "6c", 0, 0, 0.3882], ["Ca", "6c", 0, 0, 0.0745], ["Mn", "3b", 0, 0, 0.5], ["Mn", "6c", 0, 0, 0.3029], ["Mn", "6c", 0, 0, 0.4509], ["O", "6c", 0, 0, 0.3351], ["O", "18h", 0.1465, 0.8535, 0.4767], ["O", "18h", 0.1528, 0.8472, 0.5691], ["O", "18h", 0.1578, 0.8422, 0.7089]], "relaxed_in": "r²SCAN+U (U = 1.7 eV on Mn)", "starting_structure": "a calculated one from the Materials Project"}, "ground_state": {"method": "r²SCAN+U", "program": "dft", "energy_above_hull_meV_per_atom": 0, "magnetic_order": "antiferromagnetic"}, "notes_on_the_results": {"notes": ["Electrons: 2.82 mₑ in the ab plane and over 73000 along c, with a harmonic mean of 4.23. Their density-of-states mass, with all bands and valleys, is 5.73 mₑ. At the edge's own wavevector, the next band of its spin lies 0.07 eV higher. Among the states within 0.1 eV of the edge, that vertical distance falls to about 0.03 eV.", "Holes: 1.94 mₑ in the ab plane and over 8700 along c, with a harmonic mean of 2.91. Their density-of-states mass, with all bands and valleys, is 2.78 mₑ. At the edge's own wavevector, the next band of its spin lies 0.21 eV lower. Among the states within 0.1 eV of the edge, that vertical distance falls to about 0.13 eV.", "The gap of these bands, 1.50 eV, is well under HSE06's, 2.60, but HSE06 can overstate the gaps of such compounds, so either may be the nearer.", "The magnetic cell is twice as large as the crystal's primitive cell. That folds the bands, so the next band can be the same one, brought from another wavevector."], "on_the_method": {"known_error": "We have no test on magnets or on bands as narrow as its electrons', whose masses depend strongly on the functional and the U, and whose real carriers often hop as small polarons."}}, "run_times": {"this_property": ["r²SCAN+U single point with band energies, 9 runs (68 atoms, 50 k-points, spin-polarised): from 59 s (bands at 1 k-point) to 6.9 min (bands at 163 k-points) on 16 vCPUs, summing to 41 min.", "BoltzTraP2, band interpolation and Boltzmann transport (68 atoms, 44 bands, 368 irreducible k-points): 10 s on 4 vCPUs (Intel Xeon).", "Together these used 11 vCPU-hours."]}}